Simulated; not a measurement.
{"formula": "Ca3CoIrO6", "space_group": "C2/c", "property": "effective masses", "method": {"name": "r²SCAN+U without spin–orbit coupling or phonons, as the bare bands' conductivity masses, averaged over each edge's carriers at 300 K", "program": "The DFT code and BoltzTraP2 26.3.1"}, "notes": ["A carrier's mass is the harmonic mean over directions.", "The distance to the next band is the least at one k-point, among the states within 0.1 eV of the edge.", "The masses are averaged over magnetic domains.", "Spin–orbit coupling on its heavy atoms can change the masses markedly.", "The moments are held in their order, which a real crystal may have lost at 300 K. Another order, even of nearly the same energy, can halve or double a heavy mass.", "Values are capped at 50 mₑ. A heavier mass is only rough, and the interpolation's noise can make it far too light.", "These masses can depend strongly on the U, and with the same U two codes differed by a quarter in one of our tests. Real carriers in such a crystal may hop as small polarons, which are left out.", "The remaining notes are on the crystal's structure and ground state.", "With spin–orbit coupling a gap in r²SCAN+U is usually too narrow, so it needn't be nearer the real one than the gap without.", "The magnetic orders were compared without spin–orbit coupling, which is strong on Ir, and can change which is lowest.", "r²SCAN+U can choose the wrong magnetic order, or give one to a crystal that really has none.", "With a U, an order of the d orbitals can distort a crystal far more than it really does."], "caution": "Some of these results are doubtful; see the notes after them.", "values": {"electron_mass_mₑ": "over 50", "electron_masses_by_direction_mₑ": {"along b": 45, "at 12° from [101]": 49, "at 8° from [10−1]": "over 50"}, "electron_density_of_states_mass_mₑ": 21, "effective_density_of_conduction_states_at_300_K_per_cm3": 2.4e+21, "distance_to_the_next_conduction_band_of_its_spin_eV": 0.0, "hole_mass_mₑ": 8.6, "hole_masses_by_direction_mₑ": {"at 6° from the normal to the bc plane": 6.9, "along b": 8.2, "at 6° from c": 12}, "hole_density_of_states_mass_mₑ": 7.1, "effective_density_of_valence_states_at_300_K_per_cm3": 4.7e+20, "distance_to_the_next_valence_band_of_its_spin_eV": 0.0}, "structure": {"cell": {"a": 9.066, "b": 9.193, "c": 6.356, "beta": 91.8}, "sites": [["Ca", "4e", 0, 0.1115, 0.25], ["Ca", "8f", 0.1822, 0.4302, 0.3834], ["Co", "4e", 0, 0.7429, 0.25], ["Ir", "4c", 0.25, 0.25, 0], ["O", "8f", 0.0539, 0.3524, 0.0366], ["O", "8f", 0.1231, 0.0822, 0.91], ["O", "8f", 0.2331, 0.3208, 0.7044]], "relaxed_in": "r²SCAN+U (U = 2.3 eV on Co)", "starting_structure": "a calculated one from the Materials Cloud three-dimensional crystals database, as copied in the data set Massive Atomic Diversity"}, "ground_state": {"method": "r²SCAN+U", "program": "dft", "energy_above_hull_meV_per_atom": 28, "magnetic_order": "antiferromagnetic", "kind_of_order_is_decided_in_this_method": false}, "notes_on_the_results": {"notes": ["Electrons: 44.7 mₑ along b, 48.6 at 12° from [101] and 78 at 8° from [10−1], with a harmonic mean of 54. Their density-of-states mass, with all bands and valleys, is 21.1 mₑ. At the edge's own wavevector, the next band of its spin lies 0.03 eV higher. Among the states within 0.1 eV of the edge, that vertical distance falls to zero.", "The gap of these bands, 0.49 eV, is well under HSE06's, 1.71, but HSE06 can overstate the gaps of such compounds, so either may be the nearer.", "The real crystal may be a metal, without these band edges.", "The magnetic cell is twice as large as the crystal's primitive cell. That folds the bands, so the next band can be the same one, brought from another wavevector.", "A check of the slopes at some points suggests that the interpolation makes the holes about 8% too heavy.", "The remaining notes are on the crystal's structure and ground state.", "The crystal's relaxation began in space group R-3c with 22 atoms in the primitive cell, and didn't keep that symmetry.", "The magnetic order is undecided, since the lowest states are too close to rank with confidence.", "The gap depends on the order: in r²SCAN+U and on the same k-points, another state, with a net moment of 4.0 μB per formula unit, has a gap that is 0.07 eV narrower.", "The ground state's band edges weren't searched for again with spin–orbit coupling, so its gap with that may be too wide.", "The crystal has moments on Ir, which has no U, and in our tests on such compounds the gap in r²SCAN+U was typically a third of HSE06's."], "on_the_method": {"known_error": "We have no test on magnets or on bands as narrow as its electrons' and holes', whose masses depend strongly on the functional and the U, and whose real carriers often hop as small polarons."}}, "run_times": {"this_property": ["r²SCAN+U single point with band energies, 5 runs (44 atoms, 72 k-points, spin-polarised): from 56 s (bands at 14 k-points) to 4.8 min (bands at 320 k-points) on 16 vCPUs (AMD EPYC), summing to 15 min.", "BoltzTraP2, band interpolation and Boltzmann transport (44 atoms, 20 bands, 331 irreducible k-points): 5 s on 4 vCPUs (AMD EPYC).", "Together these used 4.1 vCPU-hours."]}}